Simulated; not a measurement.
{"formula": "CeAu4Si2", "space_group": "Cmmm", "property": "magnetic ground state among collinear orders", "method": {"name": "r²SCAN", "program": "dft", "known_error": "On compounds of Ce, Yb and the actinides in our tests, it told rightly whether a magnet has a net moment or is an antiferromagnet in 29 of 41, and gave moments to 30 of 43 that have no magnetic order."}, "notes": ["The moments are spins alone, and a site's is that within a sphere whose radius is about 0.4 of its atom's shortest bond.", "The values with spin–orbit coupling rest on a further run, with no atom moved and the spins started along c. All the others leave it out. A small change in Ce's spin doesn't show that the coupling matters little.", "The polarisation is averaged over about 0.1 eV.", "r²SCAN leaves the 4f electron of trivalent Ce at the Fermi level, which can make an insulator a metal. A partly filled 4f shell has several states in r²SCAN, and a calculation can end in one that is up to 0.1 eV per atom above the lowest.", "r²SCAN can give a metal moments that are too large, or that the real one lacks, and can choose the wrong order.", "The moment on Ce is the spin alone, without the orbital moment, which opposes the spin and is usually larger."], "caution": "Some of these results are doubtful; see the notes after them.", "values": {"magnetic_order": "ferromagnetic", "kind_of_order_is_decided_in_this_method": false, "net_moment_μB_per_formula_unit": 1.04, "magnetisation_T": 0.092, "site_moments_μB": {"Ce": 0.98}, "spin_polarisation_at_fermi_level_percent": 9, "with_spin_orbit": {"sizes_of_spin_moments_μB": {"Ce": 0.96}, "net_spin_moment_μB_per_formula_unit": 1.01}, "without_it_on_the_same_k_points": {"sizes_of_spin_moments_μB": {"Ce": 0.98}, "net_spin_moment_μB_per_formula_unit": 1.04}, "list_of_orders": [{"order": "spins opposed in none of the Ce–Ce pairs at 4.39 Å, all at 4.41 Å and none at 7.15 Å", "energy_meV_per_magnetic_atom": -2.7}, {"order": "spins opposed in none of the Ce–Ce pairs at 4.39 Å, all at 4.41 Å and all at 7.15 Å", "energy_meV_per_magnetic_atom": -1.1}, {"order": "spins opposed in half of the Ce–Ce pairs at 4.39 Å, none at 4.41 Å and 1/4 at 7.15 Å", "energy_meV_per_magnetic_atom": -0.2}, {"order": "parallel spins", "energy_meV_per_magnetic_atom": 0}, {"order": "spins opposed in all of the Ce–Ce pairs at 4.39 Å, none at 4.41 Å and half at 7.15 Å", "energy_meV_per_magnetic_atom": 0.5}]}, "structure": {"cell": {"a": 4.385, "b": 13.661, "c": 4.396}, "sites": [["Ce", "2a", 0, 0, 0], ["Au", "4i", 0, 0.3253, 0], ["Au", "4j", 0, 0.1742, 0.5], ["Si", "4j", 0, 0.413, 0.5]], "relaxed_in": "r²SCAN", "starting_structure": "a calculated one from the Materials Project"}, "ground_state": {"method": "r²SCAN", "program": "dft", "energy_above_hull_meV_per_atom": 0}, "notes_on_the_results": {"notes": ["By their coarse meshes of k-points, the list's energies can be several meV off.", "The magnetic order is undecided, since the lowest states are too close to rank with confidence. One of them has opposed spins and no net moment, and the values are for another.", "This is the lowest state found from eight collinear starts. The list's distances and energies, per Ce, are from rougher runs with fewer k-points, on the structure relaxed from parallel spins. With the two compared states relaxed and with the full k-points, the best other state lies 0.2 meV per Ce higher. The list leaves out further states, from +27 up."]}}